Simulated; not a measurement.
{"formula": "Y2ScAl", "space_group": "P4mm", "property": "a calculation that gave no result", "of": {"calculation": "magnetocrystalline anisotropy", "settings": {"functional": "r2SCAN", "self-consistent": false}}, "method": {"name": "magnetocrystalline anisotropy, for the crystal as relaxed in r²SCAN", "program": "dft"}, "notes": ["The remaining notes are on the crystal's structure and ground state.", "r²SCAN can give a metal moments that are too large, or that the real one lacks, and can choose the wrong order."], "caution": "The crystal's structure or ground state is in some doubt; see the notes after the results.", "structure": {"cell": {"a": 3.483, "c": 8.693}, "sites": [["Y", "1a", 0, 0, 0], ["Y", "1b", 0.5, 0.5, 0.3119], ["Sc", "1a", 0, 0, 0.5846], ["Al", "1b", 0.5, 0.5, 0.7747]], "relaxed_in": "r²SCAN", "starting_structure": "a calculated one from the Alexandria database"}, "ground_state": {"method": "r²SCAN", "program": "dft", "energy_above_hull_meV_per_atom": 66, "magnetic_order": "antiferromagnetic"}, "notes_on_the_results": {"notes": ["The anisotropy is not settled, since the spins' response to spin–orbit coupling could not be solved.", "The remaining notes are on the crystal's structure and ground state.", "Another structure of this formula, one from Alexandria in space group Imm2, lies 24 meV per atom below the crystal."]}, "run_times": {"this_calculation": ["r²SCAN single point with force-theorem magnetic anisotropy, stopped by an error (8 atoms, 216 k-points, spin-polarised): 78 s on 16 vCPUs (AMD EPYC)."]}}